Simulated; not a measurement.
{"formula": "EuMg3Ge3", "space_group": "Cmcm", "property": "magnetic moments under pressure", "method": {"name": "r²SCAN, from cells of slightly less and more volume with the shape and atoms relaxed, at 0 K", "program": "dft", "known_error": "In our tests of r²SCAN on three strongly magnetic metals, the net moment's fall with pressure was within 12% of the measured one in two of them, but three times too small in YFe₂, and in 29 crystals whose d ln m/d ln V was 1 or more, another meta-GGA found no magnetic order in half, and typically differed by a factor of two in the rest."}, "notes": ["The remaining notes are on the crystal's structure and ground state.", "r²SCAN puts Eu's filled 4f levels too high, which narrows the gap of a compound of divalent Eu or closes it, and its volume can be 5% too small.", "r²SCAN can choose the wrong magnetic order in a metal."], "caution": "Some of these results are doubtful; see the notes after them.", "values": {"log_moment_slope_with_log_volume": 0.01, "hydrostatic_bulk_modulus_GPa": 53.4}, "structure": {"cell": {"a": 4.484, "b": 30.785, "c": 4.531}, "sites": [["Eu", "4c", 0, 0.0551, 0.25], ["Mg", "4c", 0, 0.6462, 0.25], ["Mg", "4c", 0, 0.7499, 0.25], ["Mg", "4c", 0, 0.8531, 0.25], ["Ge", "4c", 0, 0.1984, 0.25], ["Ge", "4c", 0, 0.4025, 0.25], ["Ge", "4c", 0, 0.4823, 0.25]], "relaxed_in": "r²SCAN", "starting_structure": "a calculated one from the Materials Project"}, "ground_state": {"method": "r²SCAN", "program": "dft", "energy_above_hull_meV_per_atom": 10, "magnetic_order": "antiferromagnetic"}, "notes_on_the_results": {"notes": ["With 2% less and more volume (steps of 0.02 in ln V), and the shape and atoms relaxed, in the same magnetic order, the pressure changes by +1.11 and −1.02 GPa, which is a bulk modulus of 53.4 GPa. Each 1% of volume changes a by 0.36%, b by 0.28% and c by 0.35%.", "The integral of the spin density's size, which is 1.03 μB per atom, changes by −0.02% when squeezed and by +0.02% when stretched, so d ln m/d ln V is 0.01.", "Its elastic constants didn't settle whether the structure is mechanically stable, and these results are for it with its symmetry kept."]}, "run_times": {"this_property": ["r²SCAN relaxation in a fixed cell, 6 runs (14 atoms, 432 k-points, spin-polarised): from 70 s (1 step) to 2.4 min (3 steps) on 16 vCPUs (AMD EPYC), summing to 11 min."]}}